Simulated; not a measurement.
{"formula": "Sr8In", "space_group": "I4/mmm", "property": "optical response and colour of a metal", "method": {"name": "r²SCAN", "program": "dft", "known_error": "In our tests on 21 metals, its reflectance near 633 nm missed the measured one by 4 percentage points in the median, but by 19 to 28 in copper, TiN and AuAl₂, and in an earlier test by 38 in VN."}, "notes": ["The spectrum is that of independent particles, without local fields or spin–orbit coupling. The free electrons' damping isn't calculated, but taken as 0.1 eV. The transitions between bands are smeared by 0.1 eV, and their lifetimes, which would smooth peaks and dips, are left out.", "A reflectance is a flat surface's at normal incidence, and the colour is that of its mirror reflection in daylight. They and ε are means over polarisations. The film is free-standing and has that mean ε, and the sunlight is AM1.5G. The sphere is far smaller than the wavelength, and a value for a range is a mean over photon energy.", "The lowest plasmon is taken as the first energy at which ε₁ rises through zero with an ε₂ under 2, or under 5 if that zero is sharp. The strongest peak of energy loss can lie far higher. Over 8 eV ε₁ often grazes zero, so the plasmon can be many eV wide, and another zero could have counted. Its energy hasn't been tested against measurement."], "caution": "The crystal's structure or ground state is in some doubt; see the notes after the results.", "values": {"unscreened_plasma_energy_of_free_electrons_eV": 2.29, "polarisation_of_plasmon_and_onset": "none, as they are those of the mean ε", "lowest_plasmon_eV": 8.3, "interband_onset_eV": null, "reflectance_percent": {"450 nm": 53, "550 nm": 60, "633 nm": 64, "650 nm": 63}, "permittivity_at_633_nm": {"ε1": -7.3, "ε2": 8.4}, "interband_ε2": {"0.5 eV": 73, "0.75 eV": 44, "1 eV": 22, "1.25 eV": 16, "1.5 eV": 14, "2 eV": 7.7, "3 eV": 3.6, "5 eV": 1.6}, "plasmonic_quality_−ε1/ε2_at_633_nm": 0.87, "colour_CIELAB": {"L*": 82, "a*": 0, "b*": 8, "C*": 8}, "sunlight_absorbed_by_an_opaque_piece_percent": 38, "daylight_through_a_10_nm_film_percent": 51, "width_of_hyperbolic_range_eV": 0.0, "absorption_of_a_small_sphere_in_water_um2_per_um3": {"400 to 700 nm": 51, "700 to 1350 nm": 8.2}, "mean_interband_ε2_from_800_to_2500_nm": 30}, "structure": {"cell": {"a": 12.331, "c": 5.757}, "sites": [["Sr", "8h", 0.3465, 0.3465, 0], ["Sr", "8i", 0.3205, 0, 0], ["In", "2a", 0, 0, 0]], "relaxed_in": "r²SCAN", "starting_structure": "a calculated one from the Alexandria database"}, "ground_state": {"method": "r²SCAN", "program": "dft", "energy_above_hull_meV_per_atom": 84, "magnetic_order": "none"}, "notes_on_the_results": {"notes": ["The free electrons' plasma energy is 2.29 eV (2.3 across c and 2.4 along c). With the transitions between bands, the lowest plasmon lies at 8.30 eV, where the mean ε₁ rises through zero and ε₂, with the free electrons' part, is 0.38. By axis, the lowest plasmons are: none under 8 eV (a zero at 0.24 eV is too damped) across c and 6.58 eV along c.", "The mean ε₂ of the transitions between bands is already over 1 at 0.3 eV, the lowest energy that is looked at, so no onset is given. A clear window, in which it stays under 1 just above the plasmon, is looked for only where the plasmon lies under 5 eV.", "At 633 nm, depending on the polarisation, it reflects 66% across c and 58% along c, a contrast of 8 points.", "Between 0.5 and 5 eV, a small sphere of it in water absorbs with its most prominent peak at 4.16 eV, where its cross-section for each volume is 123 μm² per μm³ and ε is −2.2 + 1.8i for the polarisation that absorbs most. The sphere's plasmon needs ε₁ near −3.5 and a small ε₂.", "From 0.3 eV, the lowest energy that is looked at, to 0.42 eV, ε₁ is negative for one polarisation and positive for another, and that is the widest of several such stretches. But to count as hyperbolic it has to be larger in size than ε₂ in both, and no such range is 0.05 eV wide. Within that stretch it comes nearest at 0.32 eV, where ε is 13 + 106i across c and −31 + 80i along c.", "The remaining notes are on the crystal's structure and ground state.", "Started from a learned potential's guess instead, DFT relaxes the crystal into another form, with space group I4/mmm and 50.03 Å³ per atom, which is 21 meV per atom lower, and which the energy above the hull doesn't count."]}, "run_times": {"this_property": ["r²SCAN single point with independent-particle optics (9 atoms, 160 k-points, 80-point k-mesh for the optics, 201 bands, k·p interpolation between the k-points): 1.8 min on 4 vCPUs (Intel Xeon)."]}}